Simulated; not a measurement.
{"formula": "FeRh4CuIn2", "space_group": "P4/mmm", "property": "magnetocrystalline anisotropy and orbital moments", "method": {"name": "r²SCAN with spin–orbit coupling, in the projected form, by second variation, summed by tetrahedra", "program": "dft", "known_error": "On 20 ferromagnetic metals in our tests, given their measured structures and orders, it had the measured easy direction for 16 and the anisotropy constant within a factor of two for 10, but another order can reverse its sign. r²SCAN has no unique form for spins that can tilt. On 60 random magnets with small cells, in the DFT code but with smearing, older PAW data and coarser k-meshes, the spin–orbit part in its multicollinear form, which we trust less, differed from the projected form's by a median of 21%, and had the other sign for 6. In the projected form, second variation came within 10% of self-consistent runs for 56 of the 58 of those that had both."}, "notes": ["The anisotropy is for 0 K, and includes the dipolar energy. We haven't tested the orbital moments against measurements.", "The remaining notes are on the crystal's structure and ground state.", "r²SCAN puts the magnetic metals Cr, Fe and Co too low in energy beside many of their compounds, so one that has been made can seem unstable, most of all where that element is among its competing phases.", "r²SCAN can give a metal moments that are too large, or that the real one lacks, and can choose the wrong order."], "values": {"anisotropy_constant_MJ_per_m3": -0.45, "anisotropy_energy_meV_per_magnetic_atom": -0.33, "easy_plane_at_right_angles_to": "c", "direction_is_clear_of_the_k_point_error": true, "field_that_turns_it_out_of_the_plane_T": 2.4, "spin_magnetisation_T": 0.48, "orbital_moments_μB": {"spins along c": {"Fe": 0.067, "Rh": 0.023}, "spins along a": {"Fe": 0.058, "Rh": 0.026}}}, "structure": {"cell": {"a": 4.365, "c": 6.199}, "sites": [["Fe", "1a", 0, 0, 0], ["Rh", "4i", 0, 0.5, 0.2475], ["Cu", "1d", 0.5, 0.5, 0.5], ["In", "1b", 0, 0, 0.5], ["In", "1c", 0.5, 0.5, 0]], "relaxed_in": "r²SCAN", "starting_structure": "a calculated one from the Open Quantum Materials Database"}, "ground_state": {"method": "r²SCAN", "program": "dft", "energy_above_hull_meV_per_atom": 24, "magnetic_order": "ferromagnetic"}, "notes_on_the_results": {"notes": ["Spin–orbit coupling is added to the collinear state by second variation. In r²SCAN the spin moments within atomic spheres are Fe 3.49, Rh 0.40 μB. The magnetic atoms are taken to be those of Fe.", "The spins lie in the plane at right angles to c. Along c they cost 0.331 meV per magnetic atom more, so K = −0.45 MJ/m³, to within about 0.03 from the k-points and how they are summed.", "In meV per magnetic atom, the energy along a less that along c is made of −0.307 from spin–orbit coupling in second variation with smearing, −0.010 from removing the smearing and −0.015 from the dipolar fields between the atoms (without a sample's shape). Half the change in each element's spin–orbit energy is Fe +0.125, Rh −0.495, Cu +0.024, In +0.060. That splits what two elements cause together equally between them, and would add up to the first part if second order were exact.", "Orbital moments are means over a site's atoms, projected on orthogonalised (Löwdin) atomic orbitals, in second variation, and positive where parallel to the atom's spin.", "As a magnet it has no easy axis, and so no magnetic hardness.", "The dipolar part is summed over the spin density of the run without spin–orbit coupling. It leaves out each atom's field on itself, taking an atom to be all the points that lie nearest to it. With touching spheres as the atoms, it would be −0.016 meV per magnetic atom, in place of −0.015.", "In its projected form, r²SCAN sees the spin density only along the direction that is being tested, so a tilt of the spins away from that direction has no exchange field.", "The finest k-mesh has 3,456 points. The directions' energies are summed on it by tetrahedra, which have no smearing but converge more slowly with the k-mesh. The density, the spin and orbital moments and the elements' shares have a Gaussian smearing of 0.1 eV. The PAW data and the cutoff, of 561 eV, are the defaults of the DFT code."]}, "run_times": {"this_property": ["r²SCAN single point (8 atoms, 432 k-points, spin-polarised): 20 s on 4 vCPUs (Intel Xeon).", "NumPy and SciPy, dipolar sum over the spin density: 4 s on 4 vCPUs (Intel Xeon).", "r²SCAN single point with force-theorem magnetic anisotropy, continued from the converged state (8 atoms, 432 k-points, 3,456-point k-mesh for the non-self-consistent bands, spin-polarised): 2.4 min on 4 vCPUs (Intel Xeon).", "Together these used 11 vCPU-minutes."]}}